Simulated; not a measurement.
{"formula": "Na2S", "space_group": "Fm-3m", "property": "Bader charges", "method": {"name": "r²SCAN, with Bader's analysis of the density", "program": "our DFT code", "known_error": "In our tests on over 100 crystals, our DFT code's and VASP's mean charges of an element differed by 0.01 e in the median, and by about 0.3 e at most, in perchlorates, where our DFT code's match a calculation with all the electrons."}, "notes": ["A Bader charge is not an oxidation state: in a salt it's usually smaller, and in an alloy it also counts how the atoms share the space.", "Our own script averages the atoms' charges, and gives any maximum of the density on a bond between two like atoms of a non-metal or metalloid to those atoms.", "The remaining notes are on the crystal's structure and ground state.", "The gap in r²SCAN is typically 20 to 30% too narrow, by our tests."], "caution": "The crystal's structure or ground state is in some doubt; see the notes after the results.", "structure": {"cell": {"a": 6.509}, "sites": [["Na", "8c", 0.25, 0.25, 0.25], ["S", "4a", 0, 0, 0]], "relaxed_in": "r²SCAN", "starting_structure": "a measured one from the Crystallography Open Database"}, "values": {"mean_charges_e": {"Na": 0.83, "S": -1.66}, "mean_basin_volumes_Å3": {"Na": 10.2, "S": 48.3}}, "ground_state": {"method": "r²SCAN", "program": "our DFT code", "energy_above_hull_meV_per_atom": 0, "magnetic_order": "none"}, "notes_on_the_results": {"notes": ["The remaining notes are on the crystal's structure and ground state.", "Learned potentials relaxed some other structures of this formula and put them higher, and DFT didn't calculate them, so one may still be lower."]}, "run_times": {"this_property": ["Our DFT code, r²SCAN single point with Bader charges (3 atoms, 8×8×8 k-mesh): 3 s on 4 vCPUs (AMD EPYC)."]}}